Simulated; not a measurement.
{"formula": "Sc2Mn", "space_group": "I4/mmm", "property": "relaxed structure and formation energy", "method": {"name": "r²SCAN", "program": "dft", "known_error": "On magnetic metals in our tests, it missed measured formation enthalpies by 0.08 eV per atom and volumes by 2% on average. Its competing phases and elements may have used any of our builds. Put on one zero, their energies agreed within 0.13 meV per atom in nine of ten, but about one magnetic run in fifty ended in another state."}, "notes": ["A learned potential took the relaxation's first steps, and DFT finished it. No distortion of lower symmetry was looked for, except any that an order of spins or orbitals brings, so the crystal may be unstable against one.", "The hull is built from a list of measured and predicted phases of these elements, in the same method. Most of those were relaxed by a learned potential and then loosely by DFT, which in a few left the potential's cell as it was.", "In our tests the cohesive energies of 22 transition metals missed by 0.4 eV per atom on average, and a compound carries its elements' errors in proportion.", "The states at the Fermi level are averaged over about 0.1 eV.", "r²SCAN can give a metal moments that are too large, or that the real one lacks, and can choose the wrong order.", "r²SCAN's large moments on Mn made several metals' volumes over 5% too large in our tests."], "structure": {"cell": {"a": 3.487, "c": 10.584}, "sites": [["Sc", "4e", 0, 0, 0.3495], ["Mn", "2a", 0, 0, 0]], "relaxed_in": "r²SCAN", "before_relaxation": {"source": "a calculated one from the Alexandria database", "space_group": "I4/mmm", "cell": {"a": 3.18, "c": 11.416}, "sites": [["Sc", "4e", 0, 0, 0.3663], ["Mn", "2a", 0, 0, 0]]}}, "values": {"formation_energy_eV_per_atom": -0.019, "energy_above_hull_meV_per_atom": 49, "cohesive_energy_eV_per_atom": 3.78, "band_gap_eV": 0.0, "states_at_fermi_level_per_eV_per_atom": 0.91, "unenhanced_sommerfeld_coefficient_mJ_per_K2_per_mol_of_atoms": 2.14, "density_g_per_cm3": 3.74, "volume_Å3_per_atom": 21.45, "magnetic_order": "ferrimagnetic", "kind_of_order_is_decided_in_this_method": true, "net_moment_μB_per_formula_unit": 2.18, "dimensions_of_bonding": 3, "is_polar": false, "nearest_neighbours_Å": {"Sc–Mn": 2.94}, "neighbours": {"Sc": "4 Mn at 2.94 Å and 9 Sc (1 at 3.18, 4 at 3.24 and 4 at 3.49 Å)", "Mn": "8 Sc at 2.94 Å [cube]"}, "shortest_distances_of_other_pairs_Å": {"Mn–Mn": 3.49}, "lowest_mixture_of_other_formulas": [{"formula": "ScMn2", "space_group": "Fd-3m", "share_of_atoms": 0.5, "formation_energy_eV_per_atom": -0.138, "structure_is_by_analogy": true}, {"formula": "Sc", "share_of_atoms": 0.5}], "energy_above_that_mixture_meV_per_atom": 49}, "notes_on_the_results": {"notes": ["The formation energy is relative to hcp Sc (ferromagnetic in r²SCAN, unlike the real metal; the moments lower that metal by about 40 meV per Sc atom) and antiferromagnetic δ-Mn (lower in r²SCAN than its usual form).", "Another structure of this formula, one built by analogy with a form of Sc₂Ni, in space group Fd-3m, lies 13 meV per atom above the crystal."]}, "run_times": {"relaxation_and_ground_state": ["The learned potential PET-OMat, first guess at the structure, which DFT may not use (3 atoms): 10 s on 4 vCPUs (AMD EPYC).", "r²SCAN single point, 13 runs (spin-polarised): from 3 s (3 atoms, 147 k-points) to 47 s (6 atoms, 400 k-points, light settings) on 4 vCPUs, summing to 3.4 min.", "r²SCAN single point, 3 runs (spin-polarised): from 10 s (6 atoms, 400 k-points, light settings) to 26 s (12 atoms, 800 k-points) on 16 vCPUs, summing to 59 s.", "r²SCAN relaxation, 2 runs (3 atoms, spin-polarised): 8 s (576 k-points, 3 steps) and 27 s (800 k-points, 12 steps) on 4 vCPUs (AMD EPYC).", "r²SCAN relaxation, 6 runs (spin-polarised): from 8 s (6 atoms, 288 k-points, 2 steps) to 23 s (12 atoms, 144 k-points, 5 steps) on 16 vCPUs (Intel Xeon), summing to 96 s.", "r²SCAN single point, 2 runs (3 atoms, spin-polarised, light settings): 23 s (784 k-points) and 24 s (800 k-points) on 4 vCPUs (Intel Xeon).", "r²SCAN single point with band energies (3 atoms, 3,200 k-points, bands at 278 k-points, spin-polarised): 12 s on 16 vCPUs (Intel Xeon).", "Together these used 64 vCPU-minutes."]}}